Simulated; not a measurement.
{"formula": "AgZnSb", "space_group": "Aem2", "property": "electric field gradients and quadrupole couplings", "method": {"name": "r²SCAN", "program": "dft", "known_error": "In our tests on 74 crystals, 83 quadrupole couplings of various elements lay typically 10% from the measured ones, and within 25% four times in five, though small ones can be far off."}, "notes": ["The gradients are for atoms at rest. Vzz is the tensor's principal value of largest size. A coupling is the size of eQVzz/h, for the isotope's tabulated quadrupole moment Q (Stone, IAEA, INDC(NDS)-0833, 2021).", "Spin–orbit coupling is left out, which can move the gradients at and beside Sb. In our tests it moved some heavy elements' by next to nothing, and Bi's in Bi₂Se₃ by over half."], "caution": "Some of these results are doubtful; see the notes after them.", "values": {"sites": {"Ag": {"Vzz_1e21_V_per_m2": 13.3, "asymmetry": 0.17}, "Zn": {"Vzz_1e21_V_per_m2": -4.38, "asymmetry": 0.48, "isotope": "67Zn", "quadrupole_coupling_size_MHz": 12.9, "highest_NQR_line_MHz": 3.73}, "Sb": {"Vzz_1e21_V_per_m2": -5.67, "asymmetry": 0.49, "Vzz_axis": "towards a neighbouring Zn", "isotope": "121Sb", "quadrupole_coupling_size_MHz": 74.5, "highest_NQR_line_MHz": 21.4}}}, "structure": {"cell": {"a": 7.609, "b": 4.824, "c": 7.571}, "sites": [["Ag", "4c", 0.0912, 0.25, 0], ["Zn", "4c", 0.4046, 0.25, 0.1539], ["Sb", "4c", 0.2847, 0.25, 0.478]], "relaxed_in": "r²SCAN", "starting_structure": "a calculated one from the Alexandria database"}, "ground_state": {"method": "r²SCAN", "program": "dft", "energy_above_hull_meV_per_atom": 76, "magnetic_order": "none"}, "notes_on_the_results": {"notes": ["By Löwdin's projections, Sb's p orbital along the axis of Vzz holds 1.45 electrons, and the two across it 1.42 each on average. These counts move charge from anions to cations, so they compare only between sites with like neighbours, and to about 0.03 electron. In our tests an imbalance of under 0.2 electron followed the gradient poorly.", "At Ag and Zn, a coarser mesh of k-points may change the gradient by up to a quarter, or by 0.04 × 10²¹ V/m² where it is small."]}, "run_times": {"this_property": ["r²SCAN single point with electric field gradients (6 atoms, 2,916 k-points): 23 s on 16 vCPUs (AMD EPYC).", "r²SCAN single point with electric field gradients (6 atoms, 1,372 k-points): 48 s on 4 vCPUs (AMD EPYC).", "r²SCAN single point (6 atoms, 640 k-points): 25 s on 4 vCPUs (AMD EPYC).", "Together these used 11 vCPU-minutes."]}}